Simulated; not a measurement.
{"formula": "Rb2Pd3Se4", "space_group": "Fddd", "property": "point defect", "of": {"defect": "interstitial Pd"}, "method": {"name": "DD-RSH-CAM supercell at one k-point, with the atoms held where r²SCAN+rVV10 left them after a search in PBEsol, and corrected for its size", "program": "VASP 6.6.1, with our DFT code for the band gap and the permittivities, and pydefect 0.10.1 for the correction"}, "notes": ["Charges from +4 to 0 were calculated, in a supercell of 54 atoms whose images lie 11.0 Å apart. There, at one mean-value k-point, away from Γ, VASP relaxed nine defect structures with PBEsol, and then, with r²SCAN+rVV10, the best at each charge that the defect held. A relaxation stops, often at its first step in the second functional, once it is predicted to gain under 4 meV more in the first or 8 meV in the second, and that gain is counted. One that runs out of steps may have up to 50 meV left. The size correction (after Kumagai and Oba) uses a static permittivity of 8.7 to 10.7 by axis.", "Only its likeliest places were calculated, so a lower one may have been missed."], "caution": "Some of these results are doubtful; see the notes after them.", "values": {}, "structure": {"origin_choice": 2, "cell": {"a": 6.36, "b": 11.051, "c": 26.861}, "sites": [["Rb", "16g", 0.125, 0.125, 0.5502], ["Pd", "8a", 0.125, 0.125, 0.125], ["Pd", "16g", 0.125, 0.125, 0.3746], ["Se", "32h", 0.1217, 0.2914, 0.0637]], "relaxed_in": "r²SCAN+rVV10", "starting_structure": "a calculated one from the Materials Project"}, "ground_state": {"method": "r²SCAN+rVV10", "program": "our DFT code", "energy_above_hull_meV_per_atom": 0, "magnetic_order": "none"}, "notes_on_the_results": {"notes": ["VASP then ran DD-RSH-CAM on three of the defect's structures and on the perfect cell, with the atoms held. Those are the states that were stable in r²SCAN or might become so, with any other spin that lay lowest in PBEsol but that neither of the two could hold, and the hybrid hasn't tested any other charge. The valence-band top is the perfect cell's highest level, moved by r²SCAN's step from its k-point to the true top, and the gap of 2.1 eV is DD-RSH-CAM's by our DFT code. DD-RSH-CAM's share of exact exchange falls from 100% at short range to 14% at long range, which is the inverse of the crystal's electronic permittivity, and is half way between at 0.4 Å. Where a band edge is made of d levels whose shell isn't full, DD-RSH-CAM's gap can be far too wide: by 1 to 3 eV in the monoxides from MnO to NiO (Liu et al., 2020, J. Phys.: Condens. Matter 32, 015502). In our tests it is 0.7 eV too wide in TiO₂, whose shell is empty, and in LiCoO₂, whose cobalt has no moment, it is 6.5 eV where HSE06 gives 4.2.", "Its levels in DD-RSH-CAM aren't settled, since at a charge of +2 a carrier has a wide orbital, which in so small a cell gains up to 0.2 eV too much by exchange with itself.", "Counting from the valence-band top, the study from r²SCAN+rVV10's energies, in HSE06's gap of 1.6 eV, has (+1/0) at 0.18 eV. That puts (+1/0) 1.45 eV below HSE06's conduction-band bottom.", "These further numbers aren't settled. By DD-RSH-CAM's own states, at +2, +1 and 0, (+2/+1) lies 0.11 eV above the valence-band top, and (+1/0) lies 0.91 eV above the valence-band top. The energy of so spread a hole depends on the cell. At its one k-point, the perfect crystal's highest filled level lies 0.12 eV below the valence-band top, and the hole gains up to 0.22 eV by exchange with itself.", "The remaining notes are on the crystal's structure and ground state.", "At its size, the gap in r²SCAN+rVV10 is typically 20 to 40% too narrow, by our tests, and can be under half the real one."], "on_the_method": {"known_error": "This sort of defect wasn't checked systematically, but donors' levels deeper than 0.1 eV were 0.4 eV from measured ones on average, and anion vacancies' 0.2 eV."}}, "run_times": {"this_property": ["Our DFT code, r²SCAN DFPT permittivity and Born charges with their ground state (18 atoms, 75 k-points, further k-points of its own for the field's response): 32 s on 16 vCPUs (AMD EPYC).", "Our DFT code, RPA@r²SCAN dielectric matrix at one q-point with its ground state (18 atoms, 3 k-points, 1,969 empty bands, 150 eV screening cutoff): 92 s on 16 vCPUs (AMD EPYC).", "Our DFT code, DD-RSH-CAM single point (18 atoms, 50 k-points): 5.1 min on 32 vCPUs (AMD EPYC).", "Our DFT code, DD-RSH-CAM's screened stand-in single point with band energies (18 atoms, 50 k-points, bands at 4 k-points): 7.4 min on 32 vCPUs (AMD EPYC).", "Our DFT code, r²SCAN single point, 2 runs (18 atoms): 17 s (20 k-points) and 32 s (96 k-points) on 4 vCPUs (AMD EPYC).", "Our DFT code, r²SCAN single point with band energies, 3 runs (18 atoms, 20 k-points): from 12 s (bands at 34 k-points) to 15 s (bands at 43 k-points) on 16 vCPUs (AMD EPYC), summing to 40 s.", "Our DFT code, HSE06 single point with band energies (18 atoms, 50 k-points, bands at 4 k-points): 5.9 min on 32 vCPUs (AMD EPYC).", "Our DFT code, r²SCAN single point with band energies (18 atoms, 75 k-points, bands at 4 k-points): 14 s on 4 vCPUs (AMD EPYC).", "Our DFT code, r²SCAN DFPT Γ-point phonons, permittivity and Born charges with their ground state (18 atoms, 75 k-points, further k-points of its own for the field's response): 2.0 min on 16 vCPUs (AMD EPYC).", "pydefect, finite-size charge corrections, 11 runs: 2 to 4 s each on 4 vCPUs, summing to 25 s.", "Its runs, timed or not, include those on the perfect crystal, and the semilocal search for the defect's structures."]}}